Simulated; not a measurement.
{"formula": "HfZrMnCo", "space_group": "P4mm", "property": "electric field gradients and quadrupole couplings", "method": {"name": "r²SCAN", "program": "dft", "known_error": "In our tests on 74 crystals, none a known magnet or with a U, 83 quadrupole couplings lay typically 10% from the measured ones, but small ones can be far off, and in four salts with nearly degenerate d orbitals Fe's Mössbauer splittings were mostly 1.6 to 3 times too large."}, "notes": ["The gradients are for atoms at rest. Vzz is the tensor's principal value of largest size. A coupling is the size of eQVzz/h, for the isotope's tabulated quadrupole moment Q (Stone, IAEA, INDC(NDS)-0833, 2021).", "Spin–orbit coupling is left out, which can move the gradients at and beside Hf. In our tests it moved some heavy elements' by next to nothing, and Bi's in Bi₂Se₃ by over half.", "The gradients are those of the magnetic state, whose order, uneven filling of the orbitals or slight distortion can give a site a gradient or an asymmetry that the structure's symmetry forbids. Where it makes a site's atoms differ, the largest is given. An NQR line leaves out the hyperfine field of that order, which would split it.", "The remaining notes are on the crystal's structure and ground state.", "r²SCAN puts the magnetic metals Cr, Fe and Co too low in energy beside many of their compounds, so one that has been made can seem unstable, most of all where that element is among its competing phases.", "r²SCAN can give a metal moments that are too large, or that the real one lacks, and can choose the wrong order."], "caution": "Some of these results are doubtful; see the notes after them.", "structure": {"cell": {"a": 3.165, "c": 6.851}, "sites": [["Hf", "1a", 0, 0, 0], ["Zr", "1a", 0, 0, 0.5271], ["Mn", "1b", 0.5, 0.5, 0.2552], ["Co", "1b", 0.5, 0.5, 0.7746]], "relaxed_in": "r²SCAN", "starting_structure": "a calculated one from the Alexandria database"}, "values": {"sites": {"Hf": {"Vzz_1e21_V_per_m2": 7.05, "asymmetry": 0.0, "isotope": "177Hf", "quadrupole_coupling_size_MHz": 575, "highest_NQR_line_MHz": 123}, "Zr": {"Vzz_1e21_V_per_m2": -2.61, "asymmetry": 0.0, "isotope": "91Zr", "quadrupole_coupling_size_MHz": 11.1, "highest_NQR_line_MHz": 3.34}, "Mn": {"Vzz_1e21_V_per_m2": -0.8, "asymmetry": 0.0, "isotope": "55Mn", "quadrupole_coupling_size_MHz": 6.37, "highest_NQR_line_MHz": 1.91}, "Co": {"Vzz_1e21_V_per_m2": -1.09, "asymmetry": 0.0, "Vzz_axis": "along c", "isotope": "59Co", "quadrupole_coupling_size_MHz": 11.1, "highest_NQR_line_MHz": 2.37}}}, "ground_state": {"method": "r²SCAN", "program": "dft", "energy_above_hull_meV_per_atom": 94, "magnetic_order": "antiferromagnetic", "kind_of_order_is_decided_in_this_method": false}, "notes_on_the_results": {"notes": ["By Löwdin's projections, Co's d orbitals hold 7.79 electrons, and dxy + dx²−y² − (dxz + dyz)/2 − dz² is −0.02, with z along the axis of Vzz. These counts move charge from anions to cations, so they compare only between sites with like neighbours, and to about 0.03 electron. A positive imbalance makes Vzz more positive, but uneven p orbitals, which aren't counted, often outweigh it.", "At Hf, Zr and Mn, a coarser mesh of k-points may change the gradient by up to a quarter, or by 0.04 × 10²¹ V/m² where it is small.", "The remaining notes are on the crystal's structure and ground state.", "The magnetic order is undecided, since the lowest states are too close to rank with confidence."]}, "run_times": {"this_property": ["r²SCAN single point with electric field gradients, 2 runs (8 atoms, spin-polarised): 53 s (1,350 k-points) and 72 s (2,888 k-points) on 16 vCPUs (AMD EPYC).", "r²SCAN single point (8 atoms, 1,734 k-points, spin-polarised): 58 s on 16 vCPUs (AMD EPYC).", "Together these used 49 vCPU-minutes."]}}